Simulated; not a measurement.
{"formula": "ZnB4O7", "space_group": "Cmcm", "property": "lattice thermal conductivity", "of": {"temperature_K": 600}, "method": {"name": "the phonons' Boltzmann equation with three-phonon, four-phonon and isotope scattering, and wave-like tunnelling between branches, on forces from r²SCAN", "program": "The DFT code, phono3py 4.13 and FourPhonon 1.3, with our own scripts for the force constants", "known_error": "In our test of r²SCAN near 300 K on 44 crystals that are bonded in three dimensions, it lay typically 13% above single crystals' measured values and 50% above polycrystals', and one in ten was off by a factor of 2."}, "notes": ["The crystal is taken as perfectly ordered, and any mixing of its elements on one kind of site, as in a solid solution, would usually lower the conductivity, and greatly if their masses differ widely.", "The conductivity is a mean over directions, for the perfect lattice as it is at 0 K, whether or not that survives to this temperature.", "The force constants were fitted to the forces in 58 randomly displaced supercells, with Born charges found by perturbation theory with r²SCAN.", "The strongest bonds set the cubic forces' share, which says little of a loosely held atom.", "The carriers' medians are weighted by the heat that each mode carries, and that of the free path needn't be the product of the other two. These medians follow whichever modes still carry the heat, so more scattering can raise them.", "Branches are counted from the lowest at each wavevector.", "The phonons' mesh has 294 wavevectors, and a listed mode's share of the heat is that of all its equivalent wavevectors together. The modes nearest Γ also stand for the longer waves that the mesh misses, so their shares, and those of the lowest frequencies, depend on the mesh.", "Tunnelling between branches is in the conductivity, and is left out of the shares of the heat and of the medians.", "The grains' walls are taken to scatter every phonon. The values by axis within one grain have the bulk crystal's tunnelling.", "An element's sites are numbered in the order in which the structure lists them.", "Wavevectors q are in the reciprocal axes of the conventional cell.", "The remaining notes are on the crystal's structure and ground state.", "A real form can lie above another if it is made at high pressure or temperature. DFT can also misrank two forms, as r²SCAN puts rutile above anatase, and hcp Co above bcc.", "The gap in r²SCAN is typically 20 to 30% too narrow, by our tests."], "values": {"conductivity_W_per_m_K": 11, "conductivity_by_axis_W_per_m_K": {"a": 9.9, "b": 11, "c": 11}, "isotopically_pure_conductivity_W_per_m_K": 11, "conductivity_in_100_nm_grains_W_per_m_K": 7.6, "conductivity_by_axis_within_one_100_nm_grain_W_per_m_K": {"a": 7.2, "b": 7.1, "c": 8.5}, "frequency_below_which_heat_is_carried_in_100_nm_grains_cm-1": {"50%": 136, "90%": 639}, "percent_of_heat_by_the_lowest_three_branches_in_100_nm_grains": 56, "lattice_thermal_diffusivity_mm2_per_s": 2.4, "isochoric_heat_capacity_MJ_per_m3_K": 4.38, "heat_carriers": {"median_free_path_nm": 32, "median_speed_km_per_s": 5.1, "median_lifetime_ps": 5.9, "percent_of_heat_capacity_that_carries_half_the_heat": 0.47}, "frequency_below_which_heat_is_carried_cm-1": {"50%": 112, "90%": 541}, "percent_of_heat_by_frequency_cm-1": {"0 to 100": 42, "100 to 200": 30, "200 to 300": 9, "300 to 400": 5, "400 to 500": 3, "500 to 600": 3, "600 to 700": 2, "700 to 800": 1, "over 800": 5}, "percent_of_heat_by_branch": {"1": 24, "2": 28, "3": 17, "4": 0, "5": 1, "6": 0, "7 to 72": 29}, "modes_that_carry_the_most_heat": [{"branch": 2, "at": "q = (0, 1/7, 0)", "equivalent_wavevectors": 2, "frequency_cm-1": 46, "speed_km_per_s": 6.0, "lifetime_ps": 56, "percent_of_heat": 4.6}, {"branch": 1, "at": "q = (1/3, 1/7, 0)", "equivalent_wavevectors": 4, "frequency_cm-1": 68, "speed_km_per_s": 5.1, "lifetime_ps": 25, "percent_of_heat": 3.6}, {"branch": 3, "at": "q = (0, 1/7, 0)", "equivalent_wavevectors": 2, "frequency_cm-1": 70, "speed_km_per_s": 9.2, "lifetime_ps": 19, "percent_of_heat": 3.5}, {"branch": 2, "at": "q = (0, 0, 1/7)", "equivalent_wavevectors": 2, "frequency_cm-1": 57, "speed_km_per_s": 6.0, "lifetime_ps": 31, "percent_of_heat": 3.5}, {"branch": 3, "at": "q = (1/3, 0, 0)", "equivalent_wavevectors": 2, "frequency_cm-1": 106, "speed_km_per_s": 9.4, "lifetime_ps": 11, "percent_of_heat": 3.5}, {"branch": 1, "at": "q = (0, 1/7, 0)", "equivalent_wavevectors": 2, "frequency_cm-1": 40, "speed_km_per_s": 5.4, "lifetime_ps": 50, "percent_of_heat": 3.3}, {"branch": 2, "at": "q = (0, 1/7, 1/7)", "equivalent_wavevectors": 4, "frequency_cm-1": 69, "speed_km_per_s": 5.6, "lifetime_ps": 20, "percent_of_heat": 3.1}, {"branch": 2, "at": "q = (1/3, 1/7, 1/7)", "equivalent_wavevectors": 8, "frequency_cm-1": 94, "speed_km_per_s": 5.3, "lifetime_ps": 8.8, "percent_of_heat": 2.4}], "heat_capacity_weighted_anharmonic_linewidth_percent_of_frequency": 1.8, "cubic_forces_at_classical_thermal_displacements_percent_of_harmonic": 14, "four_phonon_percent_of_heat_carrying_phonons_scattering": 7, "tunnelling_percent_of_conductivity": 11}, "structure": {"cell": {"a": 10.813, "b": 6.482, "c": 5.163}, "sites": [["Zn", "4c", 0, 0.2335, 0.25], ["B", "8e", 0.2977, 0, 0], ["B", "8g", 0.1174, 0.8079, 0.25], ["O", "4c", 0, 0.9218, 0.25], ["O", "8g", 0.2202, 0.976, 0.25], ["O", "16h", 0.1279, 0.317, 0.5219]], "relaxed_in": "r²SCAN", "starting_structure": "a calculated one from the Materials Project"}, "ground_state": {"method": "r²SCAN", "program": "dft", "energy_above_hull_meV_per_atom": 22, "magnetic_order": "none"}, "notes_on_the_results": {"notes": ["The conductivity would be 7% higher without four-phonon scattering, and unchanged in the relaxation-time approximation.", "Our own correction for the longest sound waves, which phono3py's mesh samples poorly, gives 15% of the conductivity.", "Tunnelling isn't calculated again for the mean values without four-phonon scattering, with one isotope of each element and in grains, but is held at 1.2 W/(m K).", "By the fitted force constants, the lowest optical mode at Γ is 148 cm⁻¹, moving the atoms mostly along a, with 76% of its kinetic energy on Zn and 20% on O (15% on O3); and the lowest mode of the waves that double the cell, at q = (1/2, 1/2, 0), is 138 cm⁻¹, with 75% of its kinetic energy on Zn and 18% on O.", "A separate calculation of its harmonic spectrum, by frozen waves, found no imaginary mode at its own wavevectors.", "The remaining notes are on the crystal's structure and ground state.", "The crystal lies 22 meV per atom above another structure of this formula, one from the Materials Project in space group Pbca."]}, "run_times": {"this_property": ["Drawing of randomly displaced supercells: 3 s on 4 vCPUs (AMD EPYC).", "r²SCAN single point, 46 runs: from 7 s (96 atoms, 4 k-points) to 18 s (120 atoms, 9 k-points) on 16 vCPUs (AMD EPYC), summing to 8.5 min.", "r²SCAN single point, 16 runs: from 10 s (72 atoms, 4 k-points) to 17 s (120 atoms, 2 k-points) on 4 vCPUs (AMD EPYC), summing to 3.6 min.", "r²SCAN DFPT permittivity and Born charges with their ground state (24 atoms, 75 k-points, further k-points of its own for the field's response): 11 s on 16 vCPUs (AMD EPYC).", "phono3py and FourPhonon, phonon Boltzmann transport with three-phonon scattering and randomly sampled four-phonon processes, after a fit of force constants to given forces (24 atoms, 294 three-phonon q-points): 5.1 min on 16 vCPUs (AMD EPYC).", "Together these used 3.9 vCPU-hours."]}}